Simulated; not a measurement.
{"formula": "Hf3Zr3MnSb2", "space_group": "P-62m", "property": "relaxed structure and formation energy", "method": {"name": "r²SCAN", "program": "dft", "known_error": "On magnetic metals in our tests, it missed measured formation enthalpies by 0.08 eV per atom and volumes by 2% on average. Its competing phases and elements may have used any of our builds. Put on one zero, their energies agreed within 0.13 meV per atom in nine of ten, but about one magnetic run in fifty ended in another state."}, "notes": ["A learned potential took the relaxation's first steps, and DFT finished it. No distortion of lower symmetry was looked for, except any that an order of spins or orbitals brings, so the crystal may be unstable against one.", "The values with spin–orbit coupling rest on a further run, with no atom moved and the spins started along c. All the others leave it out.", "The hull is built from a list of measured and predicted phases of these elements, in the same method. Most of those were relaxed by a learned potential and then loosely by DFT, which in a few left the potential's cell as it was.", "In our tests the cohesive energies of 22 transition metals missed by 0.4 eV per atom on average, and a compound carries its elements' errors in proportion.", "The states at the Fermi level are averaged over about 0.1 eV.", "r²SCAN can give a metal moments that are too large, or that the real one lacks, and can choose the wrong order."], "caution": "Some of these results are doubtful; see the notes after them.", "values": {"formation_energy_eV_per_atom": -0.446, "energy_above_hull_meV_per_atom": 84, "cohesive_energy_eV_per_atom": 5.39, "band_gap_eV": 0.0, "states_at_fermi_level_per_eV_per_atom": 0.5, "unenhanced_sommerfeld_coefficient_mJ_per_K2_per_mol_of_atoms": 1.17, "density_g_per_cm3": 9.59, "volume_Å3_per_atom": 21.32, "magnetic_order": "antiferromagnetic", "kind_of_order_is_decided_in_this_method": true, "net_moment_μB_per_formula_unit": 0.0, "formation_energy_with_spin_orbit_eV_per_atom": -0.446, "band_gap_with_spin_orbit_eV": 0.0, "states_at_fermi_level_with_spin_orbit_per_eV_per_atom": 0.5, "dimensions_of_bonding": 3, "is_polar": false, "nearest_neighbours_Å": {"Zr–Mn": 2.65, "Zr–Sb": 2.98, "Hf–Sb": 3.01}, "neighbours": {"Hf": "4 Sb at 3.01 Å, 1 Mn at 3.08 Å, 6 Zr (4 at 3.26 and 2 at 3.33 Å) and 2 Hf at 3.70 Å", "Zr": "2 Mn at 2.65 Å (89° apart), 2 Sb at 2.98 Å, 6 Hf (4 at 3.26 and 2 at 3.33 Å) and 4 Zr (2 at 3.28 and 2 at 3.70 Å)", "Mn": "6 Zr at 2.65 Å and 3 Hf at 3.08 Å", "Sb": "3 Zr at 2.98 Å and 6 Hf at 3.01 Å"}, "shortest_distances_of_other_pairs_Å": {"Mn–Mn": 3.7, "Sb–Sb": 3.7}, "lowest_mixture_of_other_formulas": [{"formula": "Zr2Sb", "space_group": "I4/mmm", "share_of_atoms": 0.5, "formation_energy_eV_per_atom": -0.745, "structure_is_from": "the Materials Project"}, {"formula": "Hf6MnSb2", "space_group": "P-62m", "share_of_atoms": 0.25, "formation_energy_eV_per_atom": -0.432, "structure_is_by_analogy": true}, {"formula": "HfMn2", "space_group": "P6_3/mmc", "share_of_atoms": 0.125, "formation_energy_eV_per_atom": -0.192, "structure_is_from": "the Materials Project"}, {"formula": "Hf", "share_of_atoms": 0.125}], "energy_above_that_mixture_meV_per_atom": 58}, "structure": {"cell": {"a": 7.738, "c": 3.701}, "sites": [["Hf", "3f", 0.3978, 0, 0], ["Zr", "3g", 0.7555, 0, 0.5], ["Mn", "1a", 0, 0, 0], ["Sb", "2d", "1/3", "2/3", 0.5]], "relaxed_in": "r²SCAN", "before_relaxation": {"source": "a calculated one from the Open Quantum Materials Database", "space_group": "P-62m", "cell": {"a": 7.791, "c": 3.616}, "sites": [["Hf", "3f", 0.3946, 0, 0], ["Zr", "3g", 0.7564, 0, 0.5], ["Mn", "1a", 0, 0, 0], ["Sb", "2d", "1/3", "2/3", 0.5]]}}, "notes_on_the_results": {"notes": ["The formation energy is relative to hcp Hf, ω-Zr (lower in r²SCAN than its usual form), antiferromagnetic δ-Mn (lower in r²SCAN than its usual form) and rhombohedral Sb.", "The crystal lies 84 meV per atom above another structure of this formula, one from OQMD in space group P-62m too but with its atoms arranged differently. That structure has a formation energy of −0.531 eV per atom and 21.4 Å³ per atom, and is listed with 9 atoms in its primitive cell. On its own mesh of k-points, that structure's gap is zero in r²SCAN (a full calculation may find another magnetic order, and a gap that differs by about 1 eV).", "In its magnetic order, a distortion shifts atoms by up to 0.01 Å, which is averaged out in the structure that is given."]}, "run_times": {"relaxation_and_ground_state": ["The learned potential PET-OMat, first guess at the structure, which DFT may not use (9 atoms): 10 s on 4 vCPUs (AMD EPYC).", "r²SCAN single point, 9 runs (9 atoms): from 7 s (275 k-points, light settings) to 34 s (624 k-points, spin-polarised) on 4 vCPUs (AMD EPYC), summing to 2.7 min.", "r²SCAN single point, 7 runs (spin-polarised): from 11 s (18 atoms, 150 k-points, light settings) to 98 s (36 atoms, 144 k-points, light settings) on 16 vCPUs (AMD EPYC), summing to 4.1 min.", "r²SCAN relaxation, 2 runs (spin-polarised): 16 s (9 atoms, 275 k-points, 7 steps) and 26 s (18 atoms, 120 k-points, 5 steps) on 16 vCPUs (AMD EPYC).", "r²SCAN single point with band energies (18 atoms, 312 k-points, bands at 128 k-points, spin-polarised): 74 s on 16 vCPUs (AMD EPYC).", "r²SCAN single point with density of states (18 atoms, 64 k-points, 512-point k-mesh for the density of states, spin-polarised): 37 s on 16 vCPUs (AMD EPYC).", "r²SCAN+SOC single point with density of states (18 atoms, 64 k-points, 512-point k-mesh for the density of states): 1.9 min on 16 vCPUs (AMD EPYC).", "Together these used 2.5 vCPU-hours."]}}